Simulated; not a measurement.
{"step": "Ru(acac)2(CO)2* → Ru(acac)(CO)2* + acac*", "covered_by": "CO*, 10 in the cell, or 5.9 a nm²", "abbreviations": {"acac": "acetylacetonate, C5H7O2"}, "face": "Ru(10-15)", "about": "Part of a network of reactions for the thermal atomic layer deposition of Ru on itself. The slab was cut from the crystal at rev-vdW-DF2's lattice (a = 2.711, c = 4.276 Å), and is 7.2 Å thick, with its lowest 50% of atoms held. It has narrow (0001) terraces, between steps of both close-packed sorts. In rev-vdW-DF2's tests of this slab with Cl, CO and an adatom, a finer k-mesh than the energies' moved an energy of adsorption by up to 0.01 eV (0.6%), a wider cell (where the site was the same) by 0.01 eV (0.6%), and more held layers by 0.13 eV (7.0%), where the percentages are of those energies' mean size.", "method": "Plane-wave PAW DFT in our DFT code. rev-vdW-DF2 made the structures and vibrations, from starts that learned potentials proposed, and r²SCAN+rVV10, optB88-vdW and RPBE are single points on those structures. optB88-vdW is close kin to rev-vdW-DF2, so their agreement shows little. RPBE has no dispersion, so it binds large fragments too weakly, to the slab and to each other. A star marks what is adsorbed. Energies are electronic, with no zero-point energy unless they say so. PET-MAD ran with D3 dispersion. The slab is Ru100, with its lowest 50 atoms held, in a cell of 1.69 nm² by 27.5 Å, with a dipole correction. Its k-mesh is 2×2 shifted for structures and 2×2 shifted for energies, which are extrapolated from a Gaussian smearing of 0.2 eV. Each energy had a search for lower electronic states. rev-vdW-DF2's also tested for a magnet, and the other methods have spin only where it found one. In a bond or a structure the slab's atoms are marked (s) and the layer's (l), and z is from the slab's highest atom under the layer alone. Atoms count as bonded within 1.22 times the sum of their covalent radii plus 0.1 Å, and hollows of different stacking aren't told apart. Wavenumbers are with the slab held still, so by the reduced mass the stretch of a bond to one of its atoms is too low, by up to about half where that atom is much the lighter. The layer is held still too, so the stretch of a heavy atom's bond to one of its light atoms can be several times too low. The layer's copies are spectators, and whatever the equation names is added to them. Every structure has that same count, which stay whole on the slab but are arranged anew, and its energy is taken against the layer alone, as its own search arranged it, which needn't be the lowest way. What is added can squeeze the spectators into the rest of a small cell, which can cost more than on a wide face at this coverage. Only a metal atom that is added, bare or in a complex, may bond to spectators, and not if one of its ligands is their like. Any other bond to one counts as another species, and so as another step. Whether such a layer would form, or last at a process's temperature, isn't tested here. Each reactant and product is at its lowest found, in a cell of its own with the whole layer. But Ru(acac)2(CO)2* was sought by landing the free molecule, so a lower form may lie behind a barrier. A path may pass through such a form, and the values still count from the given one.", "the_layer_alone_in_rev-vdW-DF2": {"copies_by_their_bonds": {"C to 2 Ru": 10}}, "search": "The learned potential PET-MAD began 32 scans, tried tops in 144 further arrangements of the spectators, and refined the lowest. A further search put DFT's top on the clean face among the spectators. DFT tried only the lowest few paths, and a lower one may exist. Moves between sites, of the spectators too, are taken to be faster than the step.", "known_errors": ["Against 15 barriers of small molecules on Ru, Rh, Ir and NiAl, derived from measurements (three are those of functionals that match molecular beams, one of them RPBE), the mean absolute error was 0.41 eV (46% of the mean size) in rev-vdW-DF2, 0.50 (55%) in r²SCAN+rVV10, 0.35 (39%) in optB88-vdW and 0.16 (18%) in RPBE. On average rev-vdW-DF2 put the 7 from the gas 0.56 eV (77%) too low, the 5 splittings on the surface 0.29 eV (31%) too low and the 3 recombinations 0.28 eV (22%) too high. In rev-vdW-DF2, 29 differences between them of over 0.2 eV (0.87 on average) were 58% off, and 86% had the right sign. So rev-vdW-DF2 missed our pass mark (0.2 eV and 25%, with differences under 50% off and 85% right in sign). RPBE met it. Trends between faces are barely tested. No measured case had a halogen, a precursor or a large ligand, or was on Mo or a silicide.", "In all 26 whole reactions that were checked against tabulated enthalpies (of metal halides, carbonyls and RuO₄), all four methods put the way from the gaseous precursor to the film too far uphill, by a mean 1.6 to 1.9 eV a molecule (47% to 57% of the mean size). Their spread doesn't show this error, and how it's shared among the steps is unknown.", "That check is of clean faces. Among spectators only two values were checked, water's binding among O on Ru and CO's barrier to burning among O on Rh (with 0.44 of a layer, against the measured 0.5), and the mean absolute error was 0.18 eV (20% of the mean size) in rev-vdW-DF2, 0.33 (37%) in r²SCAN+rVV10, 0.18 (21%) in optB88-vdW and 0.27 (30%) in RPBE. These are too few for a pass.", "A lower arrangement may exist. A fragment that is no step's reactant has seldom had such a start.", "Of 161 random states and tops on covered faces, a search twice as long from another seed found one lower by over 0.1 eV for 29 (18%), by 1.12 eV at most, and only a higher one for 25. It found one for 1 of the 2 that had none.", "In 14 random cases with no spin in the narrower cells, VASP's r²SCAN+rVV10 gave the saddles' heights over their two ends within 0.008 eV of this program's on average (1.0% of their mean size), and 0.04 eV at worst."], "outcome": "The top is a saddle that was converged on DFT's forces, with a negative curvature along its mode. DFT relaxations from its two sides gave the structures before and after it. Those could stop at 0.05 eV/Å, so either may be a shelf and no true minimum. It's the highest point of a path of several stages, not all of which DFT followed.", "top_above_the_reactants_eV": {"covered": {"r²SCAN+rVV10": 1.51, "optB88-vdW": 1.17, "RPBE": 0.49}, "clean": {"rev-vdW-DF2": 0.28, "r²SCAN+rVV10": 0.12, "optB88-vdW": 0.22, "RPBE": 0.6}}, "top_above_the_free_molecule_eV": {"covered": {"r²SCAN+rVV10": -2.29, "optB88-vdW": -1.68, "RPBE": 2.56, "signs": "differ, but only by RPBE's"}, "clean": {"rev-vdW-DF2": -3.34, "r²SCAN+rVV10": -4.15, "optB88-vdW": -3.31, "RPBE": 0.25}}, "rise_of_the_top_from_the_clean_face_eV": {"r²SCAN+rVV10": 1.86, "optB88-vdW": 1.64, "RPBE": 2.31, "signs": "agree"}, "rates": {"about": "By transition-state theory, at kT/h over the highest in free energy of the top and the two sides, with no tunnelling, diffusion or count of equivalent paths. Where two fragments meet, a constant is per site, and is to be multiplied by both coverages. The adsorbate's atoms vibrate harmonically on a rigid slab, with imaginary modes and those under 50 cm⁻¹ raised to that, which understates the entropy of what is loosely bound. They leave out the layer's own vibrations and the entropy of its arrangements. The products apart have no energy here, so no rise to them is counted.", "°C": [200, 300, 400], "forward": {"rev-vdW-DF2_zero_point_change_to_the_top_eV": -0.09, "rev-vdW-DF2_prefactor_over_the_top_at_300_°C_per_s": "2.6e+14", "log10_rate_constant_per_s": {"rev-vdW-DF2": [0.7, 3.2, 5.0], "r²SCAN+rVV10": [-0.8, 2.0, 3.9], "optB88-vdW": [2.8, 4.9, 6.4], "RPBE": [10.0, 10.9, 11.5], "range": [10.8, 8.9, 7.6], "range_without_RPBE": [3.6, 2.9, 2.5]}}, "from_the_gas": {"about": "Of an ideal gas that is trapped at every collision, and then either leaves or takes this step, on 15 sites a nm². It assumes a free way to where the path begins, which may be a ready hole in the layer, so the real chance may be orders of magnitude lower.", "collisions_per_site_and_s_at_10_Pa": [4300.0, 3900.0, 3600.0], "log10_chance_per_collision_if_the_way_in_is_free": {"rev-vdW-DF2": [0.0, 0.0, 0.0], "r²SCAN+rVV10": [0.0, 0.0, 0.0], "optB88-vdW": [0.0, 0.0, 0.0], "RPBE": [-34.5, -29.8, -26.4], "range": [34.5, 29.8, 26.4], "range_without_RPBE": [0.0, 0.0, 0.0]}}}, "in_rev-vdW-DF2": {"apart": {"Ru(acac)2(CO)2*": "Ru to 2 Ru; O to 1 Ru (×3); C to 1 Ru (×3)"}, "along_the_path": {"before": {"eV_against_the_top_on_the_structures_mesh": -1.1, "parting_Ru1–O7_Å": 2.38, "bonded": "Ru to 3 Ru; O to 1 Ru (×4); C to 1 Ru (×3); C to 2 Ru"}, "top": {"eV_against_the_top_on_the_structures_mesh": 0.0, "parting_Ru1–O7_Å": 4.38, "bonded": "Ru to 3 Ru; C to 1 Ru (×2); O to 1 Ru (×3); C to 2 Ru"}, "after": {"eV_against_the_top_on_the_structures_mesh": -1.04, "parting_Ru1–O7_Å": 6.01, "bonded": "Ru to 3 Ru; C to 1 Ru (×3); O to 1 Ru (×3)"}}, "at_the_top": {"bonds_to_the_slab_Å": {"Ru1–Ru(s)": [2.6, 2.63, 2.7], "C8–Ru(s)": [2.17], "O15–Ru(s)": [2.03], "O29–Ru(s)": [2.25], "C30–Ru(s)": [1.97], "C32–Ru(s)": [2.35, 2.46], "O33–Ru(s)": [2.31]}, "own_bonds_Å": {"C2–C6": 1.5, "C6–O7": 1.22, "C6–C8": 1.51, "C8–C10": 1.43, "C10–C11": 1.5, "C10–O15": 1.31, "C16–C20": 1.5, "Ru1–O21": 2.06, "C20–O21": 1.28, "C20–C22": 1.41, "C22–C24": 1.4, "Ru1–O29": 2.04, "C24–O29": 1.31, "Ru1–C30": 2.14, "C30–O31": 1.18, "Ru1–C32": 1.88, "C32–O33": 1.21}, "bader_charge_e": -0.82, "bader_charges_e": {"Ru1": 0.75, "C2": -0.02, "C6": 0.98, "O7": -1.11, "C8": -0.2, "C10": 0.65, "C11": 0.01, "O15": -1.07, "C16": 0.02, "C20": 0.76, "O21": -1.08, "C22": -0.02, "C24": 0.67, "C25": 0.03, "O29": -1.1, "C30": 0.81, "O31": -1.08, "C32": 0.65, "O33": -1.11}, "work_function_eV": {"the_layer_alone": 6.59, "with_it": 4.69}, "wavenumbers_cm-1": "69i 38 50 57 63 66 77 82 84 93 102 111 124 129 142 169 174 175 178 180 186 203 206 214 245 254 270 285 323 339 357 395 405 425 440 448 463 467 482 527 528 532 583 587 602 634 666 771 785 838 892 926 941 955 978 992 998 1010 1012 1014 1016 1155 1164 1188 1261 1321 1329 1329 1347 1347 1353 1358 1406 1409 1413 1415 1421 1426 1430 1431 1491 1524 1620 1646 1833 2918 2936 2956 2969 3005 3015 3025 3030 3042 3050 3057 3064 3080 3116", "to_the_nearest_spectators_Å": ["H12–O(l) 2.34", "H14–O(l) 2.35", "H9–C(l) 2.35"]}}, "notes": ["Ru(acac)2(CO)2* is bound differently on the clean face (Ru to 2 Ru; C to 1 Ru (×3); O to 1 Ru (×3); C to 3 Ru), so the two faces' values are of unlike states.", "On the clean face, the reactants are still whole on both sides of the saddle, so it only changes how they're bound.", "The two faces' tops are bound in unlike ways, so their difference includes a change of path.", "In RPBE the reactant lies above the free molecule at this structure, so barriers and rates from that state mean little there."], "doubts": ["The barrier to getting through the layer from the gas has no estimate here, and may be what limits this step.", "Some of these results are doubtful; see the notes after them."], "notes_on_the_results": {"doubts": ["In rev-vdW-DF2 1 of 5 starts of Ru(acac)2(CO)2* on the clean face didn't stay as they were. The lowest of those became Ru(acac)2(CO)* + CO*, 0.40 eV below the given state, which may be short-lived."]}, "run_times": ["a search for a fragment's layers with the learned potential PET-MAD (170 atoms): 7,143 s on 16 vCPUs (AMD EPYC).", "anneals by molecular dynamics, and relaxations with a learned potential, and not DFT (120 atoms): 60 s on one shared H100.", "relaxations with a learned potential, and not DFT (120 atoms): 2 s on one shared H100.", "rev-vdW-DF2 relaxation of a slab in our DFT code, 4 runs (120 atoms): 551 to 918 s each on 16 vCPUs (AMD EPYC, Intel Xeon).", "rev-vdW-DF2 single point on a slab in our DFT code, with a search for lower electronic states, 4 runs (120 to 153 atoms): 62 to 1,564 s each on 16 vCPUs (AMD EPYC, Intel Xeon).", "a search for a fragment's poses with the learned potential PET-MAD (133 atoms): 3,093 s on 16 vCPUs (AMD EPYC).", "a search for a step's saddles with the learned potential PET-MAD, 3 runs (133 to 153 atoms): 1,915 to 4,799 s each on 16 vCPUs (AMD EPYC, Intel Xeon).", "a search for a fragment's poses among spectators with the learned potential PET-MAD (153 atoms): 3,988 s on 16 vCPUs (Intel Xeon).", "rev-vdW-DF2 search for a saddle and its ends in our DFT code, with the learned potential PET-MAD choosing the steps (153 atoms): 5,656 s on 16 vCPUs (Intel Xeon).", "r²SCAN+rVV10 single point on a slab in our DFT code, with a search for lower electronic states, 2 runs (120 to 153 atoms): 522 to 553 s each on 16 vCPUs (AMD EPYC, Intel Xeon).", "optB88-vdW single point on a slab in our DFT code, with a search for lower electronic states, 2 runs (120 to 153 atoms): 140 to 334 s each on 16 vCPUs (Intel Xeon).", "RPBE single point on a slab in our DFT code, with a search for lower electronic states, 2 runs (120 to 153 atoms): 72 to 96 s each on 16 vCPUs (Intel Xeon).", "rev-vdW-DF2 force constants of an adsorbate by finite differences in our DFT code, 6 runs (153 atoms): 1,617 to 7,010 s each on 16 vCPUs (AMD EPYC, Intel Xeon)."]}